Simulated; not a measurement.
{"formula": "NaPuF4", "space_group": "P4/mmm", "property": "electric field gradients and quadrupole couplings", "method": {"name": "r²SCAN+U (U = 1 eV on Pu)", "program": "dft", "known_error": "In our tests on 74 crystals, none a known magnet or with a U, 83 quadrupole couplings lay typically 10% from the measured ones, but small ones can be far off, and in four salts with nearly degenerate d orbitals Fe's Mössbauer splittings were mostly 1.6 to 3 times too large."}, "notes": ["The gradients are for atoms at rest. Vzz is the tensor's principal value of largest size. A coupling is the size of eQVzz/h, for the isotope's tabulated quadrupole moment Q (Stone, IAEA, INDC(NDS)-0833, 2021).", "Spin–orbit coupling is left out, which can move the gradients at and beside Pu. In our tests it moved some heavy elements' by next to nothing, and Bi's in Bi₂Se₃ by over half.", "The remaining notes are on the crystal's structure and ground state.", "With spin–orbit coupling a gap in r²SCAN+U is usually too narrow, so it needn't be nearer the real one than the gap without.", "r²SCAN+U can choose the wrong magnetic order, or give one to a crystal that really has none."], "caution": "Some of these results are doubtful; see the notes after them.", "values": {"sites": {"Na": {"Vzz_1e21_V_per_m2": -0.17, "asymmetry": 0.96, "Vzz_axis": "towards a neighbouring F", "isotope": "23Na", "quadrupole_coupling_size_MHz": 0.428, "highest_NQR_line_MHz": 0.245}, "Pu": {"Vzz_1e21_V_per_m2": null}, "F": {"Vzz_1e21_V_per_m2": 2.3, "asymmetry": 0.76}}}, "structure": {"cell": {"a": 3.952, "c": 5.541}, "sites": [["Na", "1a", 0, 0, 0], ["Pu", "1d", 0.5, 0.5, 0.5], ["F", "4i", 0, 0.5, 0.259]], "relaxed_in": "r²SCAN+U (U = 1 eV on Pu)", "starting_structure": "a calculated one from the Alexandria database"}, "ground_state": {"method": "r²SCAN+U", "program": "dft", "energy_above_hull_meV_per_atom": 7, "magnetic_order": "antiferromagnetic"}, "notes_on_the_results": {"notes": ["In 10²¹ V/m², Vzz comes out as +16.1 (asymmetry 0.64) at Pu. That isn't given as a value, since the f shell may be partly filled, and this calculation can't be relied on for which of its orbitals are filled.", "The gradients are those of the magnetic state, whose order, uneven filling of the orbitals or slight distortion can give a site a gradient or an asymmetry that the structure's symmetry forbids. Where it makes a site's atoms differ, the largest is given. Vzz runs from +2.01 to +2.30 at F. An NQR line leaves out the hyperfine field of that order, which would split it.", "Where the asymmetry is near 1, Vzz's sign and axis say little.", "The remaining notes are on the crystal's structure and ground state.", "The ground state's moments on plutonium are the spins alone, without the orbital moments that spin–orbit coupling brings. The real moments on plutonium, and their order, may be quite different, or they may vanish.", "An order of the f orbitals strains the crystal by up to 1.0% and shifts atoms by up to 0.05 Å, which is averaged out in the structure that is given.", "The electrons with a U may settle in several states, and this is the lowest that a search found in this cell."]}, "run_times": {"this_property": ["r²SCAN+U single point with electric field gradients (12 atoms, 240 k-points, spin-polarised): 17 s on 16 vCPUs (AMD EPYC)."]}}